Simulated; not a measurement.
{"property": "core-level binding energies and their shifts (XPS)", "surface": "bare Ir(111)", "species": "What this step leaves on the surface.", "step": "Dissociative adsorption, on bare Ir(111): BCl₃ dissociates at its bond to Cl", "equation": "BCl₃ → BCl₂* + Cl*", "notation": "A star marks what is bound to the surface.", "molecules": ["BCl₃, boron trichloride"], "structure_from": "r²SCAN+rVV10 in our DFT code relaxed it, after a search with a learned potential. In that functional the step's energy is -1.92 eV, where a negative one is downhill. That doesn't show that the step occurs, and the product may have lower forms.", "series": ["Core levels after a step on several surfaces: BCl₃ dissociates at its bond to Cl, changing the surface", "Core levels after a step on bare Ir(111): MCl₃ dissociates at its bond to Cl, changing the central atom M", "Core levels after a step on bare Ir(111): BL₃ dissociates at its bond to L, changing the ligand L"], "slab": "The slab was cut from the bulk crystal, with 4 atomic layers. The lowest 2 are held at the bulk's places. Here its cell has 64 Ir, B and 3 Cl in all, on 1.02 nm², which makes 0.98 of the added species per nm².", "definition": "A binding energy is the energy that takes one electron out of that atom's core shell, with the other electrons relaxed and the nuclei held, as in the main line of an X-ray photoelectron spectrum (XPS). It counts from the Fermi level. For a shift from a gas, the clean face's work function is added. A shift is this line less the other, so that a positive one is a higher binding energy. Its initial-state part is the change in the depth of the shell's Kohn–Sham level without a hole, and its final-state part is the rest, which is negative where the hole is better screened. Satellites, multiplets and vibrations are left out.", "method": "Plane-wave PAW DFT in VASP 6.6.1, in r²SCAN, RPBE and PBEsol, all on that one structure, with a cutoff of 450 eV, real-space projectors, Gaussian smearing of 0.15 eV, a shifted 3×3 mesh, and the Coulomb kernel cut off across the vacuum. The PAW files are Ir, B and Cl_GW. Each energy is the difference of two self-consistent total energies, with and without the hole (ΔSCF). The hole is spherical and has no spin, and the rest of the core is frozen. The runs have no spin. The electron goes to the Fermi level. Our own classical correction, for a charge and its mirror image with the calculated dipole, takes out the repulsion of the hole's periodic images. Charges are Bader's, from critic2, and count the hole's own. They're only a rough guide to a shift, since a hole makes its atom's basin swell, and the border between two atoms of one element moves easily. So a species' gain of Bader electrons overstates what the hole draws from the slab, most of all where its atom is bonded to the surface. A bond here is a distance within about 0.4 Å of the sum of two covalent radii.", "scale": "The calculation gives only differences, so each functional is made to match one measured line of each element, which no shift depends on: B 1s at 199.98 eV in BCl3 gas (as given by Beach, 1985); Cl 2p3/2 at 207.39 eV in HCl gas (as given by Beach, 1985); Ir 4f7/2 at 60.8 eV from the Fermi level in iridium (as given by the X-Ray Data Booklet).", "known_errors": "Our lab check was on faces of metals, clean and with atoms or small molecules. r²SCAN missed 19 measured shifts of the substrate's own top atoms by 0.07 eV on average, or 20% of their mean size (RPBE by 0.06 eV and PBEsol by 0.06 eV), and by 0.1 at most, and had the right sign in 15 of the 15 of 0.2 eV or more. It missed 34 binding energies by 0.20 eV on average, or 0.05% (RPBE by 0.26 eV and PBEsol by 0.27 eV), and by 0.7 at most. In a change of those from one species or surface to another it missed by 0.29 eV, or 23% of the changes' mean size. That met our own marks. It had no case like this one, with such a species on this sort of substrate, so these values' errors may be larger. On the molecules by which we chose the PAW files, r²SCAN's shifts differed on average from those of all-electron PySCF, whose whole core relaxes, by 0.10 eV for B (3%; 5 molecules; 0.12 eV in the final-state part alone) and 0.09 eV for Cl (3%; 7 molecules; 0.03 eV in the final-state part alone). No all-electron calculation has tested the frozen core of Ir. In tests on Al, Cu or Ru, a line moved by 0.02 eV on average and 0.07 at most with the holes twice as far apart, at the same coverage (6 holes, in PBEsol); by 0.01 eV on average and 0.02 at most with a finer k-mesh (6 holes, in PBEsol); by 0.04 eV on average and 0.14 at most with a cutoff of 600 eV and exact projectors (6 holes, in r²SCAN). At the top of a tall species the holes' distance moved one by 0.11 eV. No thicker slab of a metal was tested. No shift of a surface species from a free molecule was checked against measurements, and such a one also has the error of the face's vacuum level. The lines are for this coverage, and include the field of the species in the other cells. In three PBEsol tests outside metals, a quarter of the coverage moved a line by 0.14 to 0.37 eV, or 14 to 27% of the species' change to the vacuum level. A line also depends on its structure: bonds 0.02 Å shorter moved one molecule's Hf 4f by 0.22 eV.", "substrate": {"about": "Its own lines are of a hole in a supercell of 64 atoms of the bulk crystal, at the slab's calculated lattice. The scales' crystals have lattices of their own, so even a pure metal's line can differ a little from the one that sets its scale.", "binding_energy_eV": {"Ir 4f7/2": {"r²SCAN": 60.81, "RPBE": 60.81, "PBEsol": 60.81}}, "clean_face's_work_function_eV": {"r²SCAN": 5.56, "RPBE": 5.35, "PBEsol": 5.64}, "work_function_with_the_species_in_r²SCAN_eV": 5.48}, "lines": [{"line": "B 1s", "atom": "B1", "which_is": "B in BCl2, bonded to 2 Cl, and to 2 Ir of the surface", "atoms_like_it_with_itself": 1, "bond_lengths_ang": {"Cl": [1.79, 1.93], "surface Ir": [2.13, 2.14]}, "height_over_the_clean_face's_outermost_heavy_atom_ang": 1.7, "binding_energy_eV": {"r²SCAN": 189.89, "RPBE": 190.23, "PBEsol": 190.21}, "shifts": [{"from": "free BCl3's B bonded to 3 Cl", "eV": {"r²SCAN": -4.53, "RPBE": -4.4, "PBEsol": -4.12}, "initial-state_part_in_r²SCAN_eV": -1.03, "final-state_part_in_r²SCAN_eV": -3.5}], "in_r²SCAN": {"bader_charge_without_and_with_the_hole_e": [1.22, 0.05], "species'_gain_of_bader_electrons_with_the_hole": 1.38, "correction_for_the_hole's_images_already_included_eV": 0.0}}, {"line": "Cl 2p3/2", "atom": "Cl2", "which_is": "Cl, bonded to 3 Ir of the surface", "atoms_like_it_with_itself": 1, "bond_lengths_ang": {"surface Ir": [2.48, 2.49, 2.49]}, "height_over_the_clean_face's_outermost_heavy_atom_ang": 1.9, "binding_energy_eV": {"r²SCAN": 198.74, "RPBE": 198.84, "PBEsol": 198.89}, "shifts": [{"from": "free BCl3's Cl bonded to B", "eV": {"r²SCAN": -2.57, "RPBE": -2.59, "PBEsol": -2.34}, "initial-state_part_in_r²SCAN_eV": 1.32, "final-state_part_in_r²SCAN_eV": -3.89}], "in_r²SCAN": {"bader_charge_without_and_with_the_hole_e": [-0.35, 0.02], "species'_gain_of_bader_electrons_with_the_hole": 0.67, "correction_for_the_hole's_images_already_included_eV": 0.0}}, {"line": "Cl 2p3/2", "atom": "Cl3", "which_is": "Cl in BCl2, bonded to B, and to Ir of the surface", "atoms_like_it_with_itself": 1, "bond_lengths_ang": {"B": [1.93], "surface Ir": [2.46]}, "height_over_the_clean_face's_outermost_heavy_atom_ang": 2.5, "binding_energy_eV": {"r²SCAN": 198.6, "RPBE": 198.68, "PBEsol": 198.69}, "shifts": [{"from": "free BCl3's Cl bonded to B", "eV": {"r²SCAN": -2.71, "RPBE": -2.75, "PBEsol": -2.53}, "initial-state_part_in_r²SCAN_eV": 0.64, "final-state_part_in_r²SCAN_eV": -3.35}], "in_r²SCAN": {"bader_charge_without_and_with_the_hole_e": [-0.54, -0.03], "species'_gain_of_bader_electrons_with_the_hole": 0.7, "correction_for_the_hole's_images_already_included_eV": -0.02}}, {"line": "Cl 2p3/2", "atom": "Cl4", "which_is": "Cl in BCl2, bonded to B", "atoms_like_it_with_itself": 1, "bond_lengths_ang": {"B": [1.79]}, "height_over_the_clean_face's_outermost_heavy_atom_ang": 3.0, "binding_energy_eV": {"r²SCAN": 198.33, "RPBE": 198.41, "PBEsol": 198.39}, "shifts": [{"from": "free BCl3's Cl bonded to B", "eV": {"r²SCAN": -2.98, "RPBE": -3.02, "PBEsol": -2.84}, "initial-state_part_in_r²SCAN_eV": -0.2, "final-state_part_in_r²SCAN_eV": -2.78}], "in_r²SCAN": {"bader_charge_without_and_with_the_hole_e": [-0.69, -0.05], "species'_gain_of_bader_electrons_with_the_hole": 0.69, "correction_for_the_hole's_images_already_included_eV": -0.05}}, {"line": "Ir 4f7/2", "atom": "Ir5", "which_is": "surface Ir bonded to 9 Ir, and to B of the species", "atoms_like_it_with_itself": 2, "bond_lengths_ang": {"Ir": "2.71 to 2.77", "species B": [2.13]}, "height_over_the_clean_face's_outermost_heavy_atom_ang": 0.1, "binding_energy_eV": {"r²SCAN": 60.29, "RPBE": 60.31, "PBEsol": 60.31}, "shifts": [{"from": "the substrate's own line", "eV": {"r²SCAN": -0.52, "RPBE": -0.5, "PBEsol": -0.5}, "initial-state_part_in_r²SCAN_eV": -0.63, "final-state_part_in_r²SCAN_eV": 0.11}], "in_r²SCAN": {"bader_charge_without_and_with_the_hole_e": [-0.17, -0.32], "range_of_the_like_atoms'_initial-state_shifts_from_this_one_eV": [0.0, 0.08], "correction_for_the_hole's_images_already_included_eV": 0.0}}, {"line": "Ir 4f7/2", "atom": "Ir6", "which_is": "surface Ir bonded to 9 Ir, and to Cl of the species", "atoms_like_it_with_itself": 4, "bond_lengths_ang": {"Ir": "2.64 to 2.80", "species Cl": [2.48]}, "height_over_the_clean_face's_outermost_heavy_atom_ang": 0.0, "binding_energy_eV": {"r²SCAN": 60.48, "RPBE": 60.49, "PBEsol": 60.5}, "shifts": [{"from": "the substrate's own line", "eV": {"r²SCAN": -0.33, "RPBE": -0.32, "PBEsol": -0.31}, "initial-state_part_in_r²SCAN_eV": -0.33, "final-state_part_in_r²SCAN_eV": 0.0}], "in_r²SCAN": {"bader_charge_without_and_with_the_hole_e": [0.05, -0.1], "range_of_the_like_atoms'_initial-state_shifts_from_this_one_eV": [-0.07, 0.07], "correction_for_the_hole's_images_already_included_eV": 0.0}}], "agreement_of_the_functionals": {"shifts_whose_sign_they_agree_on": 6, "shifts_whose_sign_they_disagree_on": 0, "their_mean_span": "0.19 eV, or 8% of the shifts' mean size"}, "clean_face's_top_atoms'_binding_energies_in_r²SCAN_eV": ["Ir bonded to 9 Ir, 0.0 Å deep: 60.34", "Ir bonded to 12 Ir, 2.2 Å deep: 60.96"], "structure": {"about": "In Å, with z along the outward normal. The atoms with lines are numbered, and the rest of the species and the slab's nearest atoms follow.", "cell_ang": [[10.844, 0.0, 0.0], [-5.422, 9.391, 0.0], [0.0, 0.0, 20.0]], "atoms": ["B1 0.00 0.00 0.00", "Cl2 0.73 -4.28 0.20", "Cl3 -1.55 -0.89 0.74", "Cl4 1.07 0.61 1.30", "Ir5 0.75 -1.11 -1.66", "Ir6 0.73 -5.89 -1.69", "Ir -0.62 1.23 -1.64", "Ir -2.02 -1.15 -1.65", "Ir 2.12 -3.46 -1.69", "Ir -0.66 -3.48 -1.71", "Ir 0.72 -7.37 -3.87", "Ir 2.08 -8.18 -1.73", "Ir -0.63 -8.20 -1.72", "Ir 2.08 -5.05 -3.89", "Ir -0.62 -0.35 -3.87", "Ir 2.11 1.22 -1.71", "Ir 3.45 -1.14 -1.72", "Ir 2.07 -0.35 -3.90", "Ir -0.63 -5.05 -3.90", "Ir -2.01 -5.85 -1.72", "Ir 0.72 -2.71 -3.90", "Ir 3.48 -5.86 -1.72"]}, "run_times": ["the ground state of a slab in VASP, in PBEsol and then RPBE and then r²SCAN (68 atoms): 1,993 s on 16 vCPUs (Intel Xeon).", "a core hole of a slab in VASP, in PBEsol and then RPBE and then r²SCAN, 6 runs (68 atoms): 2,023 to 2,579 s each on 16 vCPUs (AMD EPYC)."]}